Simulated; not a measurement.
{"film": "amorphous Ga–Zn oxide (Ga:Zn = 1:2)", "defect": "an oxygen vacancy", "method": "Plane-wave PAW DFT in VASP 6.6.1, with the potentials In_d, Ga_d_GW, Zn, O and H, at 450 eV, in a periodic amorphous cell of about 72 metal atoms, made self-consistent at the one k-point (¼, ¼, ¼). Each run begins with a rough one in PBEsol, which in a charged cell gives a BRMIX warning, as it starts from neutral atoms. Every run is a single point at a structure that r²SCAN relaxed in our DFT code, in a cell that a learned potential had quenched. A defect's structure is a minimum from a search about one site. It needn't be the lowest there, nor its charge the stable one. The cell has one defect for about 100 O, and a uniform background cancels any charge. Its O are matched to the perfect film's by the least movement, which also names any vacant site, and a distance from the defect is from the nearest of that site and its H. The O K edge is the absorption of X-rays by one O's 1s electron, in the dipole approximation, as the mean of three polarisations. The cell is made self-consistent, without spin, with a whole 1s electron or half of one taken from that O and from the cell, in the meta-GGA r²SCAN or LAK. With that density held, the empty levels are found at four special k-points. A line's energy is its level, plus the cost in total energy of the whole hole in the same functional, plus one constant for each method, which puts crystalline ZnO's highest peak at 537.6 eV, the median of seven published spectra, which span 1.1 eV. Lines are Gaussians, 1 eV wide at half height, and there are no vibrations or excitations of a second electron. Everything is for 528 to 548 eV. The edge is where the cross-section first reaches 0.25 Mb, the mean energy is weighted by it, and a peak is a maximum that stands out by 3% of the highest. An initial-state shift is the depth of r²SCAN's 1s level with no hole, less the mean in the perfect cell. For that, the levels of the half of the atoms that lie furthest from the defect are aligned with the perfect cell's. The O is the hydroxyl's, or at a vacancy the one within 4 Å whose level the vacancy changes most, up or down. It's compared with the O at the same site of the perfect film. A film's spectrum would be the mean over all its O. The initial-state shifts aren't corrected for the charged defect's periodic images or background. In, Ga and Zn count as bonded to O within 2.65, 2.35 and 2.5 Å, and to H within 2.45, 2.2 and 2.25, and H to O within 1.3.", "film's_making": "The film is modelled by 7 cubic, periodic and stoichiometric cells of 156 atoms, with no surface and no hydrogen of their own. A learned potential cooled each from a melt, at 30 K/ps from 1,900 to 700 K, at no pressure. Most compositions were cooled more slowly, but those like this one then tend to crystallise. 1 more of this film's cells was dropped for beginning to crystallise. r²SCAN relaxed the cells to zero pressure, though a cube keeps a shear stress of about 1 GPa, and aged them: it put a vacancy (neutral, and +2) or a proton at each O, or a hydride beside each metal atom, relaxed, undid that and relaxed again, and kept any form that was over 0.04 eV lower with no O–O or metal–metal bond. A wider search can still find lower ones. A sputtered or ALD film isn't made so, and its structure may differ.", "known_errors": "At three sites in r²SCAN with a whole hole, a 3×3×3 mesh in place of the four k-points changed the cross-section by 1% on average, and moved the edge and peaks by at most 0.1 eV, though a faint peak can come or go. No larger cell was tried, and no second code has repeated a spectrum.", "lab_check": "Six measured peaks of crystalline β-Ga₂O₃, In₂O₃ and Mg(OH)₂ were compared with our nearest ones. On the scale that we had fixed beforehand, from the highest peaks of ZnO and MgO, r²SCAN's with a whole hole were 1.0 eV off on average, or 30% of the peaks' spacing, which misses our bar of 15%. That matched different peaks of MgO, so after seeing the spectra we set the scale here on ZnO alone. On it the miss is 0.5 eV (15%) with a whole hole in either functional, which is no fresh test. Half a hole does as well on the oxides, but gives no separate first peak in the hydroxide. The heights weren't checked, and we found no measured spectrum of a film like these or of a defect.", "series": "O K edges: oxygen vacancies in amorphous Ga–Zn oxide (Ga:Zn = 1:2)", "cell": {"name": "cell 6, site 73", "atoms_with_no_defect": "Ga24 Zn48 O84", "side_Å": 12.54, "film's_density_g/cm³": 5.14}, "charge": "+2", "metals_about_the_vacant_site_in_the_perfect_film": "GaZn2", "atoms_within_4_Å_of_the_defect_or_described_below,_by_their_numbers_in_this_cell,_xyz_in_Å": "the vacant site: 0.00 0.00 0.00; Zn 50: -0.52 1.59 -1.74; Ga 17: -1.77 -0.78 1.50; O 99: 1.29 1.26 -2.07; O 138: -1.77 0.87 2.19; O 105: -2.82 -0.98 0.09; Zn 46: 2.21 -0.41 -1.97; O 95: -1.38 0.26 -2.82; O 76: -1.44 2.80 -0.64; O 147: -0.91 -2.07 2.30; Zn 44: -2.56 -0.85 -1.81; Zn 66: -1.95 2.56 1.26; Zn 53: 0.00 1.58 3.13; O 77: 3.32 -1.40 -0.71; O 148: 3.42 0.99 1.19; O 143: -0.23 3.18 2.10; Zn 47: 0.09 3.94 0.19; O 137: 1.89 3.45 0.27; O 121: 2.55 -1.93 2.31; Zn 41: 2.94 -0.14 2.67", "O": "atom 148", "is": "the most changed O within 4 Å", "neighbours_(and_how_many_O_each_metal_has)": "Ga at 1.83 Å (4 O), Zn at 1.88 Å (4 O), Zn at 1.92 Å (4 O)", "from_the_defect_Å": 3.75, "in_the_perfect_film": "Ga at 1.89 Å (4 O), Zn at 1.99 Å (4 O), Zn at 2.00 Å (4 O), Zn at 2.11 Å (4 O)", "moved_from_there_Å": 0.39, "initial-state_shift_in_r²SCAN_eV": -0.55, "of_which_the_change_from_the_perfect_film_eV": -0.85, "absorption_in_the_perfect_film": {"cross-section_in_Mb_at_every_0.5_eV_from_528_eV": {"r²SCAN, whole hole": "0.00 0.00 0.00 0.00 0.00 0.00 0.01 0.04 0.10 0.22 0.46 0.76 0.96 0.96 0.96 1.10 1.23 1.20 1.09 1.07 1.02 0.78 0.54 0.46 0.44 0.38 0.31 0.27 0.26 0.28 0.31 0.34 0.37 0.40 0.40 0.40 0.42 0.42 0.41 0.36 0.33", "r²SCAN, half a hole": "0.00 0.00 0.00 0.00 0.00 0.01 0.03 0.07 0.15 0.28 0.46 0.64 0.72 0.75 0.85 1.03 1.23 1.32 1.40 1.49 1.42 1.11 0.84 0.73 0.61 0.48 0.40 0.36 0.37 0.38 0.40 0.42 0.45 0.46 0.47 0.49 0.48 0.48 0.43 0.38 0.39", "LAK, whole hole": "0.00 0.00 0.00 0.00 0.00 0.00 0.01 0.05 0.12 0.27 0.53 0.79 0.92 0.91 0.96 1.11 1.21 1.16 1.06 1.04 0.95 0.69 0.48 0.42 0.42 0.36 0.30 0.26 0.25 0.27 0.29 0.32 0.36 0.39 0.40 0.41 0.42 0.41 0.40 0.36 0.33"}, "peaks_in_eV_(and_Mb)": {"r²SCAN, whole hole": "534.2 (0.98), 536.2 (1.24), 546.1 (0.42)", "r²SCAN, half a hole": "537.6 (1.50), 545.5 (0.49)", "LAK, whole hole": "536.1 (1.21), 545.9 (0.42)"}, "edge_eV": {"r²SCAN, whole hole": 532.57, "r²SCAN, half a hole": 532.4, "LAK, whole hole": 532.46}, "mean_energy_eV": {"r²SCAN, whole hole": 538.58, "r²SCAN, half a hole": 538.9, "LAK, whole hole": 538.52}}, "absorption_with_the_defect": {"cross-section_in_Mb_at_every_0.5_eV_from_528_eV": {"r²SCAN, whole hole": "0.00 0.00 0.00 0.00 0.00 0.01 0.04 0.11 0.23 0.37 0.55 0.68 0.70 0.72 0.76 0.84 1.00 1.15 1.10 0.90 0.74 0.67 0.70 0.67 0.55 0.49 0.44 0.41 0.41 0.39 0.35 0.34 0.39 0.42 0.43 0.40 0.38 0.37 0.33 0.31 0.32", "r²SCAN, half a hole": "0.00 0.00 0.00 0.00 0.01 0.04 0.09 0.16 0.25 0.37 0.49 0.55 0.58 0.59 0.62 0.74 0.96 1.22 1.29 1.16 0.97 0.94 0.97 0.85 0.74 0.65 0.60 0.58 0.55 0.48 0.43 0.46 0.50 0.52 0.51 0.48 0.45 0.39 0.37 0.37 0.36", "LAK, whole hole": "0.00 0.00 0.00 0.00 0.00 0.02 0.06 0.15 0.27 0.42 0.60 0.68 0.69 0.69 0.74 0.84 1.02 1.14 1.04 0.83 0.67 0.63 0.67 0.64 0.54 0.49 0.42 0.39 0.38 0.36 0.33 0.33 0.38 0.41 0.42 0.39 0.37 0.36 0.33 0.31 0.31"}, "peaks_in_eV_(and_Mb)": {"r²SCAN, whole hole": "536.6 (1.16), 539.1 (0.71), 544.8 (0.43)", "r²SCAN, half a hole": "536.9 (1.30), 538.8 (0.97), 544.6 (0.52)", "LAK, whole hole": "536.5 (1.14), 539.1 (0.67), 544.8 (0.42)"}, "edge_eV": {"r²SCAN, whole hole": 532.08, "r²SCAN, half a hole": 531.99, "LAK, whole hole": 531.9}, "mean_energy_eV": {"r²SCAN, whole hole": 538.74, "r²SCAN, half a hole": 539.13, "LAK, whole hole": 538.65}}, "change_from_the_perfect_film_eV": {"edge": {"r²SCAN, whole hole": -0.49, "r²SCAN, half a hole": -0.4, "LAK, whole hole": -0.55}, "mean energy": {"r²SCAN, whole hole": 0.16, "r²SCAN, half a hole": 0.23, "LAK, whole hole": 0.13}}, "run_times": ["r²SCAN ground state, with core levels and field gradients, in VASP, 2 runs (155 to 156 atoms): 337 to 522 s each on 16 vCPUs (AMD EPYC).", "r²SCAN single point with a core hole, and its absorption at that density, in VASP, 2 runs (155 to 156 atoms): 1,152 to 1,622 s each on 16 vCPUs (AMD EPYC, Intel Xeon).", "r²SCAN single point with half a core hole, and its absorption at that density, in VASP, 2 runs (155 to 156 atoms): 1,449 to 2,414 s each on 16 vCPUs (AMD EPYC, Intel Xeon).", "LAK single point with a core hole, and its absorption at that density, in VASP, 2 runs (155 to 156 atoms): 1,698 to 2,148 s each on 16 vCPUs (AMD EPYC).", "LAK ground state, with core levels and field gradients, in VASP, 2 runs (155 to 156 atoms): 619 to 867 s each on 16 vCPUs (AMD EPYC)."]}